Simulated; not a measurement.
{"film": "amorphous In–Ga–Zn oxide (In:Ga:Zn = 4:1:1)", "defect": "one F in place of an O", "series": "F atoms in place of O in amorphous In–Ga–Zn oxide (In:Ga:Zn = 4:1:1), from site to site", "method": "Plane-wave PAW DFT in our DFT code, at the one k-point (¼, ¼, ¼) and at the film's own fixed lattice. r²SCAN found the structures, with the middle of a smooth cutoff at 330 eV in the searches and then at 540 eV. HSE06, DD-PBE0 and HISS are single points at those structures, at 510 eV. DD-PBE0 has 1/ε∞ = 0.257 of exact exchange, by the film's calculated ε∞, and HISS is a double range-separated hybrid. An even number of electrons was relaxed without spin, and then tested for a lower magnetic state in r²SCAN, but not in the hybrids. \"HSE06, relaxed\" is no single point, but has each structure converged again in HSE06. At each charge DFT relaxed starting structures about the site. Where a first round of those gave a form of the wanted sort, with an even number of electrons, a learned potential proposed more. The lowest form of that sort was taken, which needn't be the lowest in the cell. Where hops were searched, it then settled, step by step, into any lower minimum that it reaches with its charge kept, either over less than 0.2 eV or, if that minimum is no hop away, by a way no higher than its lowest hop. The film wasn't annealed about it. At +1 it's the ion F⁻ at the chosen O's site, or within 2.5 Å of it. At −1, r²SCAN searched for a form that traps two further electrons on metals, of which one lies within 4.2 Å of that site or of the ion. Where there is none, or the level (+1/−1) lies over the conduction edge, it's a shallow donor as far as this search shows, and any such trap is at most metastable. Its starts had the ion at or beside its site, so that form and level are for an ion that has had no time to diffuse away. Parting into a neutral vacancy and a distant ion is often lower, and is estimated apart, where both were calculated. That adds the vacancy's formation energy to that of the added ion that is its cell's lowest in r²SCAN, with no interaction or barrier. Charge 0 wasn't searched, since all three traps of one electron that we tested gave it to the band in a larger cell. A formation energy has the Fermi level at the same method's conduction edge, counts F from ½F₂ and O from ½O₂ at rest, and has Kumagai and Oba's correction for a charge's images. A level (q/q′) is the Fermi level at which those charges' lowest forms tie. Unless they say otherwise, levels are counted from the same method's conduction edge in the perfect cell, with its atoms at rest, so a positive one is in the band. The valence edge is that cell's highest filled level, and a level under it means that the holes would rather be in the band. Two charges' forms may lie at different places, and what is calculated from both then includes the energy of that move. The edges are from a 2×2×2 mesh through Γ. Electrons that spread over more than a quarter of the atoms are the band's, and give no value. Atoms' charges and spins, lengths and harmonic wavenumbers are r²SCAN's, the last with all but the defect's own atoms held. A free energy adds the ideal gases, those atoms' modes and an O₂'s spin states, less the chosen O's three modes for each O of the film that those atoms include or replace, and no other change in the film's vibrations or edges. To see whether the glass itself had relaxed, each of r²SCAN's forms was undone and relaxed, which can miss a gain. A form one hop away wasn't, and may include one. It's the end of a hop that was recorded, and others may end lower. In, Ga and Zn count as bonded to O, F or N within 2.65, 2.35 and 2.5 Å, and to Cl within 0.35 more. Two anions are bonded within 2.1 Å, or 2.3 with Cl. A metal's count of O leaves out an added O₂. Its bond to O is broken or made if it passes that length by 0.15 Å on both sides. Coordinates are in Å from the middle of the defect's anions, or from the O that has most of a lone hole, as are a form's distances to the chosen site and to other forms. The film's change leaves out any atom that is added or taken out, with its bonds.", "film's_making": "The film is modelled by 7 cubic, periodic and stoichiometric cells of 174 atoms, with no surface and no hydrogen of their own. A learned potential cooled each from a melt, at 10 K/ps from 1,900 to 700 K, at no pressure. 1 more of this film's cells was dropped for beginning to crystallise. r²SCAN relaxed the cells to zero pressure, though a cube keeps a shear stress of about 1 GPa, and aged them: it put a vacancy (neutral, and +2) or a proton at each O, or a hydride beside each metal atom, relaxed, undid that and relaxed again, and kept any form that was over 0.04 eV lower with no O–O or metal–metal bond. A wider search can still find lower ones. A sputtered or ALD film isn't made so, and its structure may differ.", "known_errors": "At 30 sites of ten such defects in three compositions, r²SCAN's search was repeated with up to twice the starts and other random shakes. Of their 55 forms, 51 kept their energy within 0.05 eV. The other four differed by 0.3 to 0.5 eV (20 to 35% of r²SCAN's mean gap), two each way, so a search can miss a lower form. The two that fell were among the five traps beside F or Cl, so the level (+1/−1) may well be too high, there by 0.15 eV. In cells four times as large, relaxed again in r²SCAN at the lower cutoff and with no new search, 55 formation energies moved by 0.13 eV, and 39 levels by 0.12 (root mean squares; both about 9% of that gap). Those of charged added O, of two holes and of two trapped electrons moved by up to 0.5. At the same structures, 16 r²SCAN levels differed in VASP by 0.04 eV, and 47 formation energies by 0.08 (root mean squares; 3 and 6% of that gap). From each method's conduction edge, 27 two-electron levels of added O, and of N, F or Cl in an O's place, lay on average 0.60 eV higher in r²SCAN than in the RPA with G₀W₀'s edge, and 0.42 higher in HSE06 (20 and 14% of G₀W₀'s gap). DD-PBE0's and HISS's differed from the RPA's by 2 and 4% of it (root mean squares).", "lab_check": "No energy or level of this defect in an amorphous film was compared with a measurement, so those and their trends with composition are unchecked. In crystals, the enthalpies of making ZnF₂ and GaF₃ from their metals' oxides and F₂, with O₂ given off, were compared with measured ones, at 298 K and with r²SCAN's harmonic modes. HSE06's were 2.5% off (0.05 eV for each F; a root mean square), within our bar of 0.2 eV, r²SCAN's and DD-PBE0's 3%, and HISS's 6%. In crystalline In₂O₃ and ZnO, r²SCAN's search found no form that traps further electrons. That agrees with measured films of In₂O₃ and (Mg,Zn)O, in which F is a shallow donor, though most of their F gives no carrier. HSE06's gap of amorphous InGaZnO₄ is 21% under measured ones, and DD-PBE0's and HISS's are 8 to 9% over.", "cell": {"atoms": "In48 Ga12 Zn12 O102", "side_Å": 13.23, "film's_density_g/cm³": 6.37}, "site": "cell 2, site 171 (In3Ga), an O that was chosen at random, apart from its cell's others", "that_O_in_the_perfect_film": {"its_metals_(and_how_many_O_each_has)": "Ga at 2.07 Å (5 O), In at 2.18 Å (6 O), In at 2.19 Å (6 O), In at 2.20 Å (6 O)", "Bader_charge_e": -1.31, "electron's_potential_energy_over_the_mean_at_O_eV": 0.27, "atoms_within_3.5_Å_of_it_xyz": "O 0.00 0.00 0.00; Ga 1.57 1.21 -0.57; In 0.96 -0.87 1.75; In -1.73 -1.09 -0.78; In -1.11 1.67 0.89; O -0.15 -2.45 -1.08; O 0.35 2.65 -0.31; O 0.25 1.12 2.48; O 2.51 0.62 0.99; O 1.95 0.10 -2.00; O -2.80 0.37 0.51; In 1.81 -1.89 -1.54; O -2.31 0.48 -2.19; O 2.48 -2.03 0.46; O -0.68 -1.61 2.85"}, "cell's_gap_eV": {"r²SCAN": 1.15, "HSE06": 2.21, "DD-PBE0": 2.96, "HISS": 3.09, "HSE06, relaxed": 2.27}, "calculated_static_permittivity_in_the_correction": 14.0, "charges": [{"charge": "+1", "starting_structures": "24", "it_is": "a fluoride ion", "its_anions": [{"atom": "F", "its_metals_(and_how_many_O_each_has)": "In at 2.27 Å (5 O), In at 2.27 Å (5 O), In at 2.32 Å (5 O)", "Bader_charge_e": -0.81}], "from_the_chosen_site_Å": 0.07, "film's_change": {"furthest_move": "O by 0.40 Å", "bonds_broken": "1 Ga–O", "bonds_made": "1 In–O"}, "atoms_within_3.5_Å_xyz": "F 0.00 0.00 0.00; In 1.04 -0.84 1.83; In -1.83 -1.08 -0.81; In -1.12 1.83 0.89; Ga 1.82 1.40 -0.56; O -0.15 -2.31 -1.07; O 0.43 2.62 -0.31; O 0.25 1.16 2.40; O -2.70 0.42 0.52; O 2.53 0.67 1.02; O 2.01 0.23 -1.95; In 1.82 -1.78 -1.56; O 2.45 -1.92 0.46; O -2.24 0.56 -2.15; O -0.66 -1.55 2.79", "its_own_atoms'_wavenumbers_cm⁻¹": [351, 283, 240], "formation_energy_eV": {"r²SCAN": -1.69, "HSE06": -1.58, "DD-PBE0": -1.26, "HISS": -1.39, "HSE06, relaxed": -1.54}, "of_which_the_images'_correction_in_r²SCAN_eV": 0.1, "to_add_for_a_free_energy_eV": {"against": "1 bar of F₂ and 0.2 bar of O₂", "100 °C": -0.06, "250 °C": -0.09}}, {"charge": "−1", "starting_structures": "45, of which 35 shared their charge with a band, or had no bond to hold it", "it_is": "a fluoride ion, with two electrons trapped near it", "its_anions": [{"atom": "F", "its_metals_(and_how_many_O_each_has)": "In at 2.19 Å (5 O), In at 2.26 Å (5 O), In at 2.28 Å (5 O)", "Bader_charge_e": -0.81}], "trapped_electrons": {"of_the_highest_filled_level": "Ga with 3 O has 20% (and gains 0.72 e), In with 5 O has 10% (and gains 0.31 e), In with 4 O has 6% (and gains 0.18 e)", "closest_of_those_metals": "Ga–In at 2.88 Å, against 3.27 in the perfect film"}, "from_the_chosen_site_Å": 0.22, "film's_change": {"furthest_move": "O by 2.52 Å", "move_over_0.5_Å": "2 O, 1 Zn and 1 In", "bonds_broken": "2 In–O and 2 Ga–O", "bonds_made": "2 In–O and 2 Zn–O"}, "atoms_within_3.5_Å_xyz": "F 0.00 0.00 0.00; In -1.68 -1.08 -0.90; In -1.02 1.85 0.80; In 1.16 -0.78 1.80; Ga 1.89 1.31 -0.80; O 0.06 -2.21 -1.32; O 0.30 1.23 2.35; O 0.54 2.60 -0.44; O -2.63 0.42 0.43; O 2.51 0.75 0.91; In 2.13 -1.52 -1.58; O -0.58 -1.52 2.66; O -2.19 0.59 -2.24; O 2.51 -1.91 0.53", "its_own_atoms'_wavenumbers_cm⁻¹": [384, 305, 215], "trapped_electrons'_Kohn–Sham_level_from_the_conduction_edge_eV": {"r²SCAN": -0.4, "HSE06": -0.96, "DD-PBE0": -1.66, "HISS": -1.48, "HSE06, relaxed": -1.1}, "formation_energy_eV": {"r²SCAN": 2.13, "HSE06": 1.97, "DD-PBE0": 1.64, "HISS": 1.66, "HSE06, relaxed": 1.92}, "of_which_the_images'_correction_in_r²SCAN_eV": 0.1, "to_add_for_a_free_energy_eV": {"against": "1 bar of F₂ and 0.2 bar of O₂", "100 °C": -0.06}}], "between_the_charges'_forms_in_r²SCAN_Å": {"+1 and −1": 0.2}, "levels_from_the_conduction_edge_eV": {"(+1/−1)": {"r²SCAN": 1.91, "HSE06": 1.77, "DD-PBE0": 1.45, "HISS": 1.52, "HSE06, relaxed": 1.73}}, "stablest_of_these_charges_at_the_conduction_edge,_before_any_hop": {"r²SCAN": "+1", "HSE06": "+1", "DD-PBE0": "+1", "HISS": "+1", "HSE06, relaxed": "+1"}, "those_methods_agree_on_it": true, "formation_energy_of_this_site's_bare_vacancy,_before_any_settling_elsewhere,_by_charge_eV": {"+2": {"r²SCAN": 2.53, "HSE06": 2.57, "DD-PBE0": 3.24, "HISS": 3.5, "HSE06, relaxed": 2.64}}, "energy_of_filling_it_from_½F₂,_with_electrons_at_the_conduction_edge_eV": {"from charge +2 to +1": {"r²SCAN": -4.22, "HSE06": -4.15, "DD-PBE0": -4.51, "HISS": -4.88, "HSE06, relaxed": -4.17}}, "notes": ["At charge −1, in r²SCAN, the highest filled level lies within 0.55 eV of the conduction edge, so in a larger cell the band may take its electrons.", "In r²SCAN, HSE06, DD-PBE0, HISS and relaxed HSE06 it's a shallow donor here, unless the ion can leave its site behind, and this form at −1 is at most metastable."], "note_on_the_runs": "A run of rough relaxations has up to four, with the time of all and the steps of the longest.", "run_times": ["rough r²SCAN relaxations of a search, in our DFT code, 29 runs (174 atoms): 98 to 2,431 s each on 4 vCPUs (AMD EPYC, Intel Xeon).", "relaxations with a learned potential, and not DFT (174 atoms): 7 s on one shared H100.", "r²SCAN relaxation and single point, in our DFT code, 5 runs (174 atoms): 189 to 610 s each on 8 vCPUs (AMD EPYC, Intel Xeon).", "single points in HSE06, DD-PBE0, HISS, with the search for lower states, in our DFT code, 2 runs (174 atoms): 46 to 61 s each on one H100.", "HSE06 relaxation and single point, in our DFT code, 2 runs (174 atoms): 26 to 46 s each on one H100.", "r²SCAN force constants by finite differences, in our DFT code, 3 runs (174 atoms): 244 to 763 s each on 8 vCPUs (AMD EPYC, Intel Xeon).", "the molecule F₂ in each method, with its modes, in our DFT code (2 atoms): 210 s on 8 vCPUs (Intel Xeon).", "the molecule O₂ in each method, in our DFT code (2 atoms): 58 s on one H200.", "rough r²SCAN relaxations of a search, in our DFT code (174 atoms): 57 s on 8 vCPUs (AMD EPYC).", "single points in HSE06, DD-PBE0, HISS, with the search for lower states, in our DFT code (174 atoms): 53 s on one H200.", "HSE06 relaxation and single point, in our DFT code (174 atoms): 22 s on one H200.", "single points in r²SCAN, HSE06, DD-PBE0, HISS, with the search for lower states, in our DFT code (174 atoms): 131 s on one H200.", "single points in HSE06, with the search for lower states, in our DFT code (174 atoms): 41 s on one H200."]}